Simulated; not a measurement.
{"formula": "LaInOSe2", "space_group": "Aem2", "property": "large polarons", "method": {"name": "r²SCAN, by Fröhlich's model and Feynman's solution of it, from the band masses, the Born charges and the vibrations at Γ", "program": "dft", "known_error": "In our tests on six simple semiconductors and halides, the electrons' coupling lay within 20% of the value that follows from measurements in five (listed by Devreese, arXiv:cond-mat/0004497) and was half of it in CuCl (whose measured phonon we took from memory), and holes, edges of d or f bands and compounds of Pb, Bi or Po weren't tested."}, "notes": ["The remaining notes are on the crystal's structure and ground state.", "The gap in r²SCAN is typically 20 to 30% too narrow, by our tests."], "caution": "Some of these results are doubtful; see the notes after them.", "values": {"electron_frohlich_coupling": null, "electron_polaron_binding_meV": null, "electron_polaron_mass_m_e": null, "hole_frohlich_coupling": null, "hole_polaron_binding_meV": null, "hole_polaron_mass_m_e": null, "mean_longitudinal_polar_phonon_meV": null}, "structure": {"cell": {"a": 13.417, "b": 5.831, "c": 5.927}, "sites": [["La", "4c", 0.0899, 0.25, 0], ["In", "4c", 0.3907, 0.25, 0.4379], ["O", "4a", 0, 0, 0.2483], ["Se", "4c", 0.2059, 0.25, 0.5009], ["Se", "4c", 0.4134, 0.25, 0.9843]], "relaxed_in": "r²SCAN", "starting_structure": "a guess, made by putting other elements into another crystal's structure, and relaxing or resizing it with learned potentials"}, "ground_state": {"method": "r²SCAN", "program": "dft", "energy_above_hull_meV_per_atom": 0, "magnetic_order": "none"}, "notes_on_the_results": {"notes": ["A vibration at Γ is imaginary, at 41i cm⁻¹, so the crystal would distort. That vibration's kinetic energy is 71% In and 22% Se. The model can't be solved with that vibration. ε∞, which doesn't depend on the vibrations, is 7.31."]}, "run_times": {"this_property": ["r²SCAN DFPT Γ-point phonons, permittivity and Born charges with their ground state (10 atoms, 120 k-points, further k-points of its own for the field's response): 82 s on 16 vCPUs (AMD EPYC).", "r²SCAN single point with band energies, 2 runs (10 atoms, 36 k-points, bands at 56 k-points): 12 to 13 s each on 4 vCPUs (AMD EPYC).", "Together these used 24 vCPU-minutes."]}}